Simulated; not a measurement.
{"formula": "AgInO2", "space_group": "P6_3/mmc", "property": "lattice thermal conductivity", "of": {"temperature_K": 600}, "method": {"name": "the phonons' Boltzmann equation with three-phonon, four-phonon and isotope scattering, and wave-like tunnelling between branches, on forces from r²SCAN", "program": "The DFT code, phono3py 4.13 and FourPhonon 1.3, with our own scripts for the force constants", "known_error": "Our test against measurement left out runs that failed such a check."}, "notes": ["The crystal is taken as perfectly ordered, and any mixing of its elements on one kind of site, as in a solid solution, would usually lower the conductivity, and greatly if their masses differ widely.", "Wavevectors q are in the reciprocal axes of the conventional cell.", "The remaining notes are on the crystal's structure and ground state.", "r²SCAN puts Cu's and Ag's filled d levels too high, so such a compound's gap is typically 0.8 to 1.5 eV too narrow, and can close."], "caution": "Some of these results are doubtful; see the notes after them.", "values": {"conductivity_W_per_m_K": null}, "structure": {"cell": {"a": 3.284, "c": 12.636}, "sites": [["Ag", "2c", "1/3", "2/3", 0.25], ["In", "2a", 0, 0, 0], ["O", "4f", "1/3", "2/3", 0.0851]], "relaxed_in": "r²SCAN", "starting_structure": "a calculated one from the Open Quantum Materials Database"}, "ground_state": {"method": "r²SCAN", "program": "dft", "energy_above_hull_meV_per_atom": 0, "magnetic_order": "none"}, "notes_on_the_results": {"notes": ["The conductivity isn't settled, since the mesh of phonons is too coarse for it.", "The solution itself came to 9.73 W/(m K), as a mean over directions. That and the figures below may be far off, and count as no values. The force constants were fitted to the forces in 78 randomly displaced supercells, with Born charges found by perturbation theory with r²SCAN.", "By direction, the solution came to 8.42 W/(m K) in the plane of a and b, and 12.3 along c.", "The heat capacity is 2.66 MJ/(m³ K). In displacements as large as classical thermal motion's, the cubic forces are 27% of the harmonic ones. The strongest bonds set that figure, which says little of a loosely held atom. Over all the modes, most of which carry little heat, the phonons' widths are on average 6.3% of their frequencies, and would be 2.1% without four-phonon scattering. Four-phonon collisions make 22% of the scattering of those that carry the heat.", "Half of the heat is carried by phonons below 72 cm⁻¹, and nine tenths below 178, in a spectrum that reaches 646 and whose widest gap runs from 270 to 320. Half is carried by free paths of over 32 nm, in modes that hold 1.6% of the heat capacity. Half is carried by phonons that are faster than 3.0 km/s, and half by those that live longer than 10 ps. These medians follow whichever modes still carry the heat, so more scattering can raise them.", "By frequency, in steps of 25 cm⁻¹ from zero, the shares of the heat are 11, 34, 7, 14, 12, 6, 6, 3, 2 and 1%, with 5% above 250. By branch, counted from the lowest at each wavevector, the first 6 carry 17, 14, 7, 5, 12 and 9%, and the other 18 together 36%.", "These are the 8 modes with the largest shares of the heat on this mesh of 1,445 wavevectors, each with its number of equivalent wavevectors, its frequency, speed and lifetime, and their joint share: branch 2 at q = (1/17, 0, 1/5), ×12, 27 cm⁻¹, 3.0 km/s, 94 ps, 4.1%; branch 2 at q = (1/17, 1/17, 1/5), ×12, 33 cm⁻¹, 4.0 km/s, 61 ps, 3.8%; branch 4 at q = (1/17, 0, 1/5), ×12, 41 cm⁻¹, 5.0 km/s, 27 ps, 3.2%; branch 3 at q = (1/17, 0, 0), ×6, 33 cm⁻¹, 4.1 km/s, 58 ps, 2.9%; branch 1 at q = (1/17, 0, 1/5), ×12, 20 cm⁻¹, 2.5 km/s, 93 ps, 2.7%; branch 5 at q = (0, 0, 1/5), ×2, 36 cm⁻¹, 6.7 km/s, 70 ps, 2.4%; branch 3 at q = (1/17, 0, 2/5), ×12, 34 cm⁻¹, 3.4 km/s, 55 ps, 2.4%; branch 2 at q = (1/17, 0, 0), ×6, 18 cm⁻¹, 2.5 km/s, 98 ps, 1.9%. The modes nearest Γ also stand for the longer waves that the mesh misses, so their shares, and those of the lowest frequencies, depend on the mesh. The four-phonon rates are sampled at random, so the lifetime and share of a mode that is scattered mostly that way can be far off.", "It would be 44% higher without four-phonon scattering, the same with one isotope of each element, and the same by relaxation times, which treat every collision as resisting the flow. The rise without four-phonon scattering is more than those collisions' share suggests, partly since it rests on modes with little other scattering, which are sampled coarsely. Tunnelling between modes gives 2% of it, or 0.23 W/(m K), which is left out of the shares of the heat above. Our own correction for the longest sound waves, which phono3py's mesh samples poorly, gives 8% of the conductivity. In grains of 100 nm, whose walls scatter every phonon, it is 6.30 W/(m K), or 65% as much. Of the heat in those grains, tunnelling aside, half is carried below 98 cm⁻¹ and nine tenths below 215, and the lowest three branches carry 22%. With the bulk crystal's tunnelling, the conductivity within such a grain is 5.60 W/(m K) along a, 5.60 along b and 7.71 along c. Tunnelling isn't calculated again for the mean values without four-phonon scattering, with one isotope of each element and in grains, but is held at 0.23 W/(m K).", "By the fitted force constants, the lowest optical mode at Γ is 28 cm⁻¹, moving the atoms mostly perpendicular to c, with 79% of its kinetic energy on In and 21% on O; and the lowest mode of the waves that double the cell, at A, is 18 cm⁻¹, moving the atoms mostly perpendicular to c, with 55% of its kinetic energy on In, 30% on Ag and 15% on O. Under 40 cm⁻¹ the fit can be off by tens of cm⁻¹, and can hide a weak instability.", "At 600 K its phonons are strongly damped. Heat then also shifts their frequencies, which is left out, and can change the value by a third or more.", "A separate calculation of its harmonic spectrum, by frozen waves, found no imaginary mode at its own wavevectors."]}, "run_times": {"this_property": ["Drawing of randomly displaced supercells: 1 s on 4 vCPUs (Intel Xeon).", "r²SCAN single point, 50 runs: from 9 s (32 atoms, 20 k-points) to 31 s (40 atoms, 20 k-points) on 16 vCPUs, summing to 12 min.", "r²SCAN single point, 32 runs: from 16 s (24 atoms, 18 k-points) to 33 s (32 atoms, 18 k-points) on 4 vCPUs (AMD EPYC), summing to 13 min.", "r²SCAN DFPT permittivity and Born charges with their ground state (8 atoms, 192 k-points, further k-points of its own for the field's response): 52 s on 4 vCPUs (AMD EPYC).", "phono3py and FourPhonon, phonon Boltzmann transport with three-phonon scattering and randomly sampled four-phonon processes, after a fit of force constants to given forces (8 atoms, 1,445 three-phonon q-points): 3.9 min on 16 vCPUs (Intel Xeon).", "Together these used 5.1 vCPU-hours."]}}